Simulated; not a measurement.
{"formula": "Cu2In2Te3S", "space_group": "C2", "property": "point defect", "of": {"defect": "In on Cu's site"}, "method": {"name": "r²SCAN+rVV10 supercell at one k-point, searched from several starting structures in PBEsol, corrected for its size, and set against HSE06's band edges", "program": "VASP 6.6.1, with our DFT code for the band edges and the permittivity, and pydefect 0.10.1 for the correction", "known_error": "This sort of defect wasn't checked systematically, but donors' levels deeper than 0.1 eV were 0.4 eV from measured ones on average, and anion vacancies' 0.6 eV; formation energies were 0.5 eV off for Schottky and Frenkel pairs, nearly all in halides, and a like calculation of neutral oxygen vacancies was 0.8 eV off."}, "notes": ["Charges from +2 to 0 were calculated, in a supercell of 48 atoms whose images lie 11.3 Å apart. There, at one mean-value k-point, away from Γ, VASP relaxed twelve defect structures with PBEsol, and then, with r²SCAN+rVV10, the best at each charge that the defect held. A relaxation stops, often at its first step in the second functional, once it is predicted to gain under 4 meV more in the first or 8 meV in the second, and that gain is counted. One that runs out of steps may have up to 50 meV left. The size correction (after Kumagai and Oba) uses a static permittivity of 12.5 to 13.7 by axis, from our DFT code's perturbation theory with r²SCAN. That functional gives this crystal a direct gap of only 0.45 eV, so the permittivity is a rough one, from a coarse k-mesh that avoids the points of high symmetry.", "Only the nearest neighbours are listed, so longer bonds may be left out.", "The remaining notes are on the crystal's structure and ground state.", "r²SCAN+rVV10 puts Cu's and Ag's filled d levels too high, so such a compound's gap is typically 0.6 to 1.1 eV too narrow, and can close.", "With spin–orbit coupling a gap in r²SCAN+rVV10 is usually too narrow, so it needn't be nearer the real one than the gap without."], "caution": "Some of these results are doubtful; see the notes after them.", "values": {"host_band_gap_eV": 0.99, "stable_charges": [2, 0], "further_charges_may_be_stable": true, "transition_levels": [{"charges": "+2/0", "above_valence_band_eV": 0.81, "below_conduction_band_eV": 0.18}], "formation_energy_with_fermi_level_at_valence_band_top_eV": {"+2": -0.06, "0": 1.56}, "formation_energy_with_fermi_level_in_mid_gap_eV": 0.93, "growth_for_these_energies": {"favours_the_defect": "most", "chemical_potentials_from_elements_at_0_K_eV": {"In": -0.42, "Cu": 0.0}, "in_equilibrium_with": ["the phases into which the crystal would decompose, in its place", "solid CuInTe₂ from the Materials Project", "solid InTe (structure by analogy)"]}, "opposite_growth": {"chemical_potentials_from_elements_at_0_K_eV": {"In": -1.18, "Cu": -0.13}, "in_equilibrium_with": ["the phases into which the crystal would decompose, in its place", "solid CuInTe₂ from the Materials Project", "solid CuTe from the Materials Project"], "adds_to_formation_energy_eV": 0.63}}, "structure": {"cell": {"a": 13.473, "b": 6.014, "c": 6.04, "beta": 116.6}, "sites": [["Cu", "4c", 0.1131, 0, 0.8351], ["In", "4c", 0.1203, 0.4564, 0.3844], ["Te", "2a", 0, 0.759, 0], ["Te", "4c", 0.2492, 0.7257, 0.7884], ["S", "2b", 0, 0.2036, 0.5]], "relaxed_in": "r²SCAN+rVV10", "starting_structure": "a calculated one from the Open Quantum Materials Database"}, "ground_state": {"method": "r²SCAN+rVV10", "program": "our DFT code", "energy_above_hull_meV_per_atom": 20, "magnetic_order": "none"}, "notes_on_the_results": {"notes": ["Aligned by the mean electrostatic potential, HSE06's valence-band top lies 0.42 eV below r²SCAN+rVV10's, and its conduction-band bottom 0.15 eV above r²SCAN+rVV10's, whose gap is 0.43 eV with the supercell's settings. These values leave out spin–orbit coupling, which narrows the ground state's gap by 0.12 eV. Unless it is said below, a deep level stays put while those edges move, so its depth changes by that edge's shift.", "The level (+2/0) takes more than one electron at once (negative U), and there the charge +1 lies 0.15 eV higher by a hydrogen-like estimate.", "At a charge of +2, it has 1 S at 2.52 Å and 3 Te at 2.79 Å, where Cu had 1 S at 2.27 Å and 3 Te at 2.57 to 2.60 Å. At a charge of 0, it has 1 S at 2.65 Å, 1 Cu at 2.82 Å and 2 Te at 2.99 to 3.01 Å, where Cu had 1 S at 2.27 Å and 3 Te at 2.57 to 2.60 Å (of which 1 Te is now 3.87 Å away), and lies 1.5 Å off the site.", "These energies put the crystal 20 meV per atom above its competing phases of other formulas, which is within the functional's error, so it is taken as level with them, which narrows the chemical potentials' range or fixes them.", "No run was made at a negative charge, since the search stops where PBEsol shows no level of the defect's own for more electrons, so such a state isn't ruled out.", "With the Fermi level less than 0.03 eV above the valence-band top its energy is below zero, so it would form until it had pushed the Fermi level back."]}, "run_times": {"this_property": ["Our DFT code, r²SCAN single point, 2 runs (8 atoms): 14 s (50 k-points) and 20 s (200 k-points) on 4 vCPUs.", "Our DFT code, r²SCAN single point with band energies, 3 runs (8 atoms): from 10 s (5×5×5 k-mesh, bands at 4 k-points) to 40 s (96 k-points, bands at 194 k-points) on 4 vCPUs, summing to 67 s.", "Our DFT code, HSE06 single point with band energies (8 atoms, 75 k-points, bands at 1 k-point): 2.0 min on 16 vCPUs (Intel Xeon).", "Our DFT code, HSE06 single point (8 atoms, 75 k-points): 62 s on 16 vCPUs (AMD EPYC).", "Our DFT code, r²SCAN DFPT permittivity and Born charges with their ground state (8 atoms, 48 k-points): 6.6 min on 4 vCPUs (AMD EPYC 9R45).", "Our DFT code, r²SCAN DFPT Γ-point phonons with their ground state (8 atoms, 48 k-points): 29 min on 4 vCPUs (AMD EPYC 9R45).", "pydefect, finite-size charge corrections, 11 runs: 2 to 4 s each on 4 vCPUs (AMD EPYC), summing to 28 s.", "Its runs, timed or not, include those on the perfect crystal, and any on an element, but not those behind its hull of competing phases."]}}